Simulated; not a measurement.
{"formula": "LaNi2Si2", "space_group": "I4/mmm", "property": "surface energy and work function", "of": {"face": "(0 0 1)", "termination": "half a plane of La, with Si at 1.31 Å beneath it as cut"}, "method": {"name": "r²SCAN on a slab", "program": "dft", "known_error": "In our r²SCAN tests, work functions were 0.2 eV too low on average and up to 0.7 (37 faces of 16 crystals), and five elements' mean surface energies within 21% of measurement; compounds' are untested."}, "notes": ["The slab has no spin, so any moment that Ni would take up at the face is left out.", "The surface stress is rough: in our test on one face of a metal, it went from 0.8 to 1.9 N/m with the mesh and the thickness.", "The cut leaves half of one plane on each side, and a face that ends in a whole plane can have very different values.", "The cut breaks 23.8 La–Ni (3.17 Å), 23.8 La–Si (3.18 Å) and 6.0 Si–Si (2.63 Å) bonds per nm², for the two new faces together.", "The slab is bare and stoichiometric. A learned potential (PET-OMat) chose its cut and starting positions, from which r²SCAN relaxed it. A reconstruction may have been missed, and no other thickness was tried."], "structure": {"cell": {"a": 4.097, "c": 9.703}, "sites": [["La", "2a", 0, 0, 0], ["Ni", "4d", 0, 0.5, 0.25], ["Si", "4e", 0, 0, 0.3647]], "relaxed_in": "r²SCAN", "starting_structure": "a calculated one from the Materials Project", "slab": {"atoms": 30, "thickness_A": 14.6, "surface_cell": {"a": 4.1, "b": 8.19, "gamma": 90.0}}}, "values": {"surface_energy_J_per_m2": 1.51, "work_function_eV": 2.19, "tensile_surface_stress_averaged_over_directions_N_per_m": 1.5, "outer_atoms_move_out_from_slab_middle_A": {"La": -0.25}}, "ground_state": {"method": "r²SCAN", "program": "dft", "energy_above_hull_meV_per_atom": 0, "magnetic_order": "none"}, "notes_on_the_results": {"notes": ["Another cut of this face gives 1.47 J/m², as the mean of its two sides."]}, "run_times": {"this_property": ["The learned potential PET-OMat, first guess at the structure, which DFT may not use (5 atoms): 8 s on 4 vCPUs (AMD EPYC).", "The learned potential PET-OMat, screening and relaxations of candidate slabs, 3 runs (at most 112 atoms): from 28 s (1 face) to 2.3 min (12 faces) on 16 vCPUs, summing to 3.2 min.", "r²SCAN relaxation in a fixed cell, 5 runs (cell with vacuum, 5 steps): from 21 s (15 atoms, 81 k-points) to 67 s (40 atoms, 36 k-points) on 16 vCPUs (Intel Xeon), summing to 3.9 min.", "r²SCAN single point, 6 runs: from 21 s (10 atoms, 1,372 k-points) to 82 s (40 atoms, 84 k-points, cell with vacuum) on 16 vCPUs (Intel Xeon), summing to 5.5 min.", "r²SCAN single point, 4 runs: from 9 s (5 atoms, 14×14×14 k-mesh) to 38 s (15 atoms, 196 k-points, cell with vacuum) on 4 vCPUs (AMD EPYC), summing to 1.8 min.", "Together these used 3.5 vCPU-hours.", "These runs were for 5 cuts of its faces together."]}}